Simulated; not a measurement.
{"molecule": "MoO2EtCl", "what": "The cross section and rate for the ionisation of chloro(ethyl)dioxomolybdenum by electrons, with its polarisability, in the gas", "formula": "C2H5ClMoO2", "ligands": {"Et": "ethyl"}, "about": "Each species is calculated as one molecule in vacuum, in its lowest form found. Molecules are chosen to fill series, and some have never been made.", "series": ["The ions of MoO2ClX, in the gas", "The ions of MoOₙEtCl, in the gas"], "method": {"structure": "The lowest form found of the neutral, a singlet, from starts that the learned potential OrbMol-v2 proposed. It was relaxed in ωB97X-D3(BJ), in PySCF.", "cross_section": "The binary-encounter-Bethe (BEB) model of Kim and Rudd (Phys. Rev. A 50, 3954), a formula with no fitted constant, on the binding and kinetic energies of Hartree–Fock orbitals from PySCF 2.15.1. Those are in def2-TZVP. The level with the largest share (99%) of the orbital that ωB97X-D3(BJ)'s ion lacks is moved to ωB97M-V's vertical ionisation energy, as is any that lies above that, and the others keep Hartree–Fock's energies, which are often too deep. The rates depend strongly on those levels, so they're rougher than the peak. It's the total over all the ions that a collision gives, but leaves out excitation followed by autoionisation. Orbitals of like energies are listed together. Atoms beyond Ne have that basis uncontracted, and SBKJC core potentials, after Huo and Kim (Chem. Phys. Lett. 319, 576). Ionisation from those cores is left out.", "on_G₀W₀'s_levels": "The same sum, on ωB97X-D3(BJ)'s orbitals in that basis, with their binding energies from PySCF's G₀W₀ (density-fitted, by analytic continuation), and with no level moved. Each estimates a band of the photoelectron spectrum, without spin–orbit coupling, though beyond about 20 eV a real band often breaks up into satellites. Levels that DFT puts deeper than 40 eV only keep DFT's energies, and are marked so. A level's make-up is Löwdin's, in the free atoms' orbitals.", "dipole_and_polarisability": "ωB97M-V without its VV10 term, in PySCF, with all electrons in x2c-TZVPPall and diffuse functions. The polarisability is the electronic part alone, from the dipole in small static fields."}, "checks_against_measurements": ["On 1 measured peak cross section of a transition metal's compound, BEB on Hartree–Fock's levels is off by 0.30 Å² (2.0%), but that is too few to judge. BEB on G₀W₀'s levels is off by 9.7%.", "The rates, and the cross sections away from the peak, aren't checked.", "On 23 measured first photoelectron bands of transition metals' compounds (mostly closed shells), G₀W₀ is off by a mean of 0.25 eV (2.6%) and at most 0.7 eV, which passes the limit of 5% that was set beforehand. Their deeper levels aren't checked.", "On 16 measured polarisabilities (of hydrides, halides, three metallocenes and OsO4), ωB97M-V is off by a mean of 0.31 Å³ (3.6%), which passes the limit of 6% that was set beforehand, as do its trends. It had no case like this one, so this counts as unchecked."], "vertical_ionisation_energy_eV": {"ωB97M-V": 10.69, "PBE0-D3(BJ)": 10.51, "r²SCAN-D4": 10.28, "B2GP-PLYP-D3(BJ)": 10.48, "CCSD(T)": 10.62}, "Hartree–Fock_orbitals_[binding_eV,kinetic_eV,electrons]": [[11.9, 40.0, 2, "moved to the ionisation energy"], [13.1, 35.5, 2], [13.3, 31.7, 2], [13.5, 56.9, 2], [13.9, 44.9, 2], [14.5, 29.5, 2], [14.7, 40.0, 2], [15.1, 48.4, 2], [15.7, 37.3, 2], [15.8, 44.7, 2], [16.7, 47.2, 2], [17.1, 44.2, 2], [17.2, 52.5, 2], [17.7, 25.8, 2], [23.7, 34.3, 2], [28.6, 35.1, 2], [29.9, 16.1, 2], [34.2, 82.9, 4], [55.1, 50.4, 4], [55.9, 49.6, 2], [86.6, 33.1, 2], [306.3, 435.9, 4], [560.8, 794.6, 4]], "BEB_cross_section_Å²": {"12 eV": 0.129, "15 eV": 0.827, "20 eV": 3.69, "30 eV": 8.3, "50 eV": 12.5, "70 eV": 13.8, "100 eV": 13.9, "200 eV": 11.5, "500 eV": 6.99, "1000 eV": 4.29}, "its_peak": {"eV": 85, "Å²": 14.0}, "BEB_rate_coefficient_for_Maxwellian_electrons_m³_per_s": {"kT = 2 eV": {"value": 1.3e-16, "with_the_methods'_highest_and_lowest_ionisation_energies": [1.3e-16, 1.5e-16]}, "kT = 3 eV": {"value": 1.5e-15, "with_the_methods'_highest_and_lowest_ionisation_energies": [1.5e-15, 1.6e-15]}, "kT = 5 eV": {"value": 1.3e-14, "with_the_methods'_highest_and_lowest_ionisation_energies": [1.3e-14, 1.3e-14]}, "kT = 10 eV": {"value": 8e-14, "with_the_methods'_highest_and_lowest_ionisation_energies": [8e-14, 8.1e-14]}}, "on_G₀W₀'s_levels": {"G₀W₀_levels_[binding_eV,kinetic_eV,electrons,make-up]": [[10.8, 41.3, 2, "51% C 2p"], [11.7, 60.4, 2, "84% O 2p"], [12.1, 36.1, 4, "70% Cl 3p, 26% O 2p"], [12.7, 46.8, 2, "52% O 2p, 22% Cl 3p"], [13.4, 30.4, 2, "39% C 2p, 33% H 1s"], [13.4, 40.4, 2, "42% C 2p, 20% O 2p"], [13.6, 48.6, 2, "36% O 2p, 22% Mo 4d"], [14.2, 42.1, 2, "32% Cl 3p, 31% O 2p"], [14.4, 42.6, 2, "32% C 2p, 30% O 2p"], [14.6, 55.5, 2, "50% O 2p, 29% Mo 4d"], [15.0, 50.0, 2, "49% O 2p, 31% Mo 4d"], [15.4, 36.4, 2, "45% C 2p"], [16.2, 26.3, 2, "58% C 2p, 26% H 1s"], [20.9, 35.1, 2, "39% C 2s, 36% H 1s"], [24.8, 35.9, 2, "60% C 2s, 29% H 1s"], [25.0, 16.4, 2, "90% Cl 3s"], [28.4, 84.4, 4, "81% O 2s"], [48.8, 49.9, 6, "95% Mo 4p", "DFT's"], [75.7, 33.1, 2, "95% Mo 4s", "DFT's"], [280.1, 435.5, 4, "99% C 1s", "DFT's"], [524.1, 793.8, 4, "100% O 1s", "DFT's"]], "BEB_cross_section_Å²": {"12 eV": 0.132, "15 eV": 1.54, "20 eV": 5.22, "30 eV": 10.5, "50 eV": 15.1, "70 eV": 16.3, "100 eV": 16.2, "200 eV": 13.2, "500 eV": 7.93, "1000 eV": 4.85}, "its_peak": {"eV": 80, "Å²": 16.4}, "BEB_rate_coefficient_for_Maxwellian_electrons_m³_per_s": {"kT = 2 eV": 2.1e-16, "kT = 3 eV": 2.3e-15, "kT = 5 eV": 1.8e-14, "kT = 10 eV": 1e-13}, "agreement": "Its first level, at 10.81 eV, is 1% above ωB97M-V's vertical ionisation energy. Its peak is 17% above that on Hartree–Fock's levels, and its rate at kT = 3 eV is 51% above theirs."}, "in_ωB97M-V": {"dipole_moment_D": 2.96, "mean_polarisability_Å³": 12.5}, "atoms_in_ωB97X-D3(BJ)_Å": "Mo 0.000 0.000 0.000; O 1.627 -0.249 -0.257; O -0.345 -0.302 1.601; C -0.577 -1.358 -2.568; C -0.942 -1.510 -1.090; H 0.490 -1.529 -2.728; H -1.129 -2.077 -3.180; H -0.817 -0.360 -2.947; H -0.656 -2.485 -0.690; H -2.017 -1.379 -0.911; Cl -0.746 2.010 -0.717", "run_times": ["ωB97X-D3(BJ) relaxations of a neutral species, with its vibrations, and its single points in four functionals and with spin–orbit coupling, and its ions at that structure, its Hartree–Fock orbitals and its dipole in small fields, in PySCF (11 atoms): 1,572 s on 8 vCPUs (AMD EPYC).", "ωB97X-D3(BJ) single points of a neutral and its cation, with the neutral's Hartree–Fock orbitals and G0W0 levels, in PySCF (11 atoms): 160 s on 4 vCPUs (AMD EPYC)."]}